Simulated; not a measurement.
{"formula": "EuGa2I6", "space_group": "R3", "property": "one free layer's structure and bands, and the energy to peel it off the crystal", "method": {"name": "r²SCAN+rVV10, with HSE06 for the gap that is marked so", "program": "our DFT code", "known_error": "Layers with moments or a Hubbard U are all but untested against measurement, and in our tests of r²SCAN+rVV10 on others its exfoliation energies lay within the wide scatter of measurements for three crystals and 35% under the one measurement for a fourth, the gaps of 11 monolayers were on average a fifth narrower than tunnelling spectra give on a substrate (which itself narrows them), and the ionisation energies of three dichalcogenides were within 0.15 eV of the usual values on a substrate, so that with the narrow gaps their affinities came out 0.4 to 0.6 eV too large, while wide-gap BN's ionisation energy was 1.5 eV too small. Those tests were all without HSE06."}, "notes": ["The layer's other figures leave out spin–orbit coupling.", "The free layer keeps the order of spins that it has within the crystal, and no other was tried.", "The shortest contact between the crystal's layers is I–I.", "The layer was relaxed with about 14 Å of vacuum between its images, keeping its symmetry, and wasn't tested for distortions or unstable vibrations. Its cell is converged to about 0.3% by its stress, with any steps made between relaxations in fixed cells.", "The space group and the ground state are the bulk crystal's, as are the sizes of the errors in the later notes, though their warnings about the method hold for the layer too.", "The remaining notes are on the crystal's structure and ground state.", "r²SCAN can make the volume of a compound of divalent Eu 5% too small.", "r²SCAN puts europium's filled 4f states too high, so the real gap may be much wider than r²SCAN's.", "With spin–orbit coupling a gap in r²SCAN+rVV10 is usually too narrow, so it needn't be nearer the real one than the gap without.", "r²SCAN+rVV10 can choose the wrong magnetic order, or give one to a crystal that really has none."], "caution": "Some of these results are doubtful; see the notes after them.", "values": {"exfoliation_energy_meV_per_Å2": 11.1, "exfoliation_energy_meV_per_atom": 59, "layer_band_gap_eV": 1.08, "layer_gap_is_direct": null, "layer_least_direct_gap_within_one_spin_eV": 1.11, "layer_least_direct_gap_at": "K", "layer_band_gap_hse06_eV": 3.06, "layer_band_gap_with_spin_orbit_eV": 0.8, "layer_ionisation_energy_eV": 4.52, "layer_electron_affinity_eV": 3.44, "layer_magnetic_order": "ferromagnetic", "layer_net_moment_μB_per_formula_unit": 7.0, "layer_thickness_between_outermost_nuclei_Å": 4.26, "layer_strain_when_freed_percent": 0.3, "layer_spacing_in_the_crystal_Å": 7.72, "shortest_contact_between_layers_Å": 4.27}, "structure": {"free_layer": {"layer_group_in_its_standard_setting": "p312", "cell": {"a": 7.441, "b": 7.441, "gamma": 120.0}, "columns": ["element", "x", "y", "height_Å", "moment_within_its_sphere_μB"], "atoms": [["Eu", 0.3333, 0.6667, 0.0, 6.93], ["Ga", 0.6667, 0.3333, -1.195, 0.0], ["Ga", 0.6667, 0.3333, 1.195, 0.0], ["I", 0.3399, 0.3357, -2.129, -0.01], ["I", 0.6643, 0.0043, -2.129, -0.01], ["I", 0.9957, 0.6601, -2.129, -0.01], ["I", 0.3399, 0.0043, 2.129, -0.01], ["I", 0.6643, 0.6601, 2.129, -0.01], ["I", 0.9957, 0.3357, 2.129, -0.01]], "relaxed_in": "r²SCAN+rVV10"}, "bulk_crystal": {"cell": {"a": 7.418, "c": 23.155}, "sites": [["Eu", "3a", 0, 0, 0], ["Ga", "3a", 0, 0, 0.2811], ["Ga", "3a", 0, 0, 0.3843], ["I", "9b", 0.0023, 0.3383, 0.0909], ["I", "9b", 0.0036, 0.6673, 0.9081]], "relaxed_in": "r²SCAN+rVV10", "starting_structure": "a guess, made by putting other elements into another crystal's structure, and relaxing or resizing it with learned potentials"}}, "ground_state": {"method": "r²SCAN+rVV10", "program": "our DFT code", "energy_above_hull_meV_per_atom": 0, "magnetic_order": "ferromagnetic", "kind_of_order_is_decided_in_this_method": false}, "notes_on_the_results": {"notes": ["The layer's gap comes out indirect, with its valence top at Γ and its conduction bottom at K, but by under 0.1 eV, too little for the method to settle.", "In HSE06, by our DFT code, at the same positions and without spin–orbit coupling, the layer's gap is 3.06 eV. With divalent europium this gap depends on the code: VASP's is usually about 0.3 eV narrower than our DFT code's. The crystal's gap in HSE06 is 3.00 eV.", "In our DFT code's r²SCAN+rVV10, the layer's gap is 0.80 eV with spin–orbit coupling and 1.08 eV without. The run with the coupling was started with the spins along the layer's normal.", "The remaining notes are on the crystal's structure and ground state.", "The magnetic order is undecided, since the lowest states are too close to rank with confidence. The spins lie 7.4 Å or more apart and hardly couple, so they would be paramagnetic at all but the lowest temperatures."]}, "run_times": {"this_property": ["Our DFT code, r²SCAN+rVV10 single point, 5 runs (9 atoms, spin-polarised): from 19 s (9 k-points, cell with vacuum) to 34 s (36 k-points) on 4 vCPUs, summing to 2.1 min.", "Our DFT code, r²SCAN+rVV10 single point, 2 runs (9 atoms, 36 k-points, spin-polarised): 9 to 12 s each on 16 vCPUs (AMD EPYC).", "Our DFT code, r²SCAN+rVV10 relaxation in a fixed cell, 3 runs (9 atoms, 9 k-points, spin-polarised, cell with vacuum): from 14 s (5 steps) to 39 s (6 steps) on 16 vCPUs, summing to 71 s.", "Our DFT code, r²SCAN+rVV10 single point with band energies, 5 runs (9 atoms, spin-polarised, cell with vacuum): from 14 s (12 k-points, bands at 13 k-points) to 45 s (9 k-points, bands at 31 k-points) on 16 vCPUs, summing to 1.8 min.", "Our DFT code, HSE06 single point with band energies (9 atoms, 12 k-points, bands at 3 k-points, spin-polarised, cell with vacuum): 88 s on 32 vCPUs (Intel Xeon).", "Our DFT code, HSE06 single point with band energies (9 atoms, 25 k-points, bands at 4 k-points, spin-polarised): 49 s on 16 vCPUs (AMD EPYC).", "Our DFT code, r²SCAN+rVV10+SOC single point with band energies, 2 runs (9 atoms, 12 k-points, cell with vacuum): 50 s (bands at 13 k-points) and 65 s (with a search for the band edges over many further k-points) on 16 vCPUs (Intel Xeon).", "Together these used 2.5 vCPU-hours."]}}